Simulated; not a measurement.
{"material": "amorphous Ti₅₈Mo₂₄Si₁₂W₆", "nominal_atomic_percent": {"Mo": 24.0, "Si": 12.0, "Ti": 58.0, "W": 6.0}, "how_its_cells_were_made": "The learned potential PET-MAD-S 1.6 cooled 6 melts of about 100 atoms (starting temperature 2100 to 2300 K) at 23 to 26 K/ps, with its pressure corrected to DFT's, to 45% of their starting temperature, and then to 300 K in a few ps. VASP, in r²SCAN at one k-point, without spin, then relaxed each glass's atoms and volume at 0 K. So fast a quench leaves more disorder than a real glass has, and the composition may really crystallise or unmix.", "cell": "Number 1 of 6. One cell's values scatter about the glass's.", "atoms_in_the_cell": {"Mo": 24, "Si": 12, "Ti": 58, "W": 6}, "structure": {"method": "A learned potential's quench, relaxed in r²SCAN by VASP.", "cubic_cell_side_angstrom": 11.744, "positions_angstrom": {"Mo": [[4.44, 1.81, 11.47], [0.95, 11.66, 2.3], [8.59, 0.98, 9.39], [8.65, 8.53, 2.2], [2.32, 5.56, 9.1], [10.37, 8.3, 0.15], [5.14, 11.35, 1.31], [2.96, 9.34, 0.74], [11.45, 11.27, 8.86], [1.28, 4.27, 1.59], [5.48, 0.97, 9.34], [2.49, 11.61, 9.51], [5.47, 0.51, 3.59], [3.9, 7.24, 10.32], [4.69, 4.44, 1.88], [9.9, 7.5, 5.99], [2.76, 8.44, 6.55], [3.09, 8.29, 3.94], [0.86, 2.3, 3.53], [9.28, 7.47, 8.54], [3.9, 0.99, 7.35], [9.24, 3.88, 9.48], [5.31, 4.55, 6.48], [9.0, 1.99, 0.58]], "Si": [[11.57, 8.51, 9.61], [6.99, 10.54, 9.23], [5.35, 8.43, 5.65], [0.9, 4.19, 10.73], [2.66, 0.1, 0.33], [5.33, 8.32, 0.37], [2.09, 10.85, 7.0], [1.08, 3.3, 5.79], [7.84, 3.67, 5.68], [0.82, 7.61, 5.18], [10.62, 10.15, 2.15], [3.24, 10.8, 2.96]], "Ti": [[4.58, 6.34, 4.36], [3.29, 4.43, 11.6], [2.4, 5.74, 6.05], [8.03, 4.4, 1.43], [7.04, 2.82, 7.99], [7.11, 0.38, 11.39], [5.77, 5.74, 11.44], [3.12, 3.43, 7.19], [3.26, 1.92, 2.13], [2.52, 2.39, 9.71], [0.66, 1.93, 0.64], [6.75, 6.71, 2.06], [11.57, 5.26, 4.62], [11.59, 9.42, 7.06], [11.26, 1.81, 9.99], [4.69, 9.93, 7.96], [9.96, 11.56, 0.06], [9.8, 10.24, 4.7], [3.25, 3.75, 4.22], [1.16, 10.18, 4.55], [10.57, 6.09, 1.67], [6.94, 10.49, 4.99], [4.66, 6.82, 7.69], [1.89, 6.07, 3.26], [8.35, 1.0, 5.36], [10.29, 0.94, 2.97], [1.26, 6.96, 11.45], [5.55, 2.19, 5.48], [6.18, 2.18, 1.66], [10.35, 4.11, 11.69], [7.76, 8.01, 4.48], [4.71, 10.41, 10.67], [9.64, 5.07, 7.1], [6.88, 3.18, 10.78], [1.07, 1.44, 7.58], [7.07, 6.23, 6.25], [10.0, 1.94, 7.6], [6.28, 4.38, 3.75], [2.27, 9.05, 9.17], [4.75, 4.2, 9.23], [7.49, 8.83, 7.25], [7.54, 9.47, 0.23], [7.27, 5.49, 9.02], [10.59, 7.85, 3.62], [5.48, 9.21, 2.84], [10.33, 2.92, 5.14], [4.21, 10.7, 5.35], [9.14, 10.91, 7.39], [8.92, 5.44, 4.03], [2.53, 1.0, 4.95], [3.67, 6.83, 1.46], [6.46, 8.03, 9.69], [7.92, 11.42, 2.37], [10.8, 5.99, 9.92], [0.4, 6.82, 7.67], [0.31, 4.02, 8.11], [1.02, 8.5, 2.07], [0.58, 10.24, 11.5]], "W": [[11.39, 0.27, 5.76], [6.55, 0.19, 7.1], [9.32, 9.75, 9.89], [8.12, 2.51, 3.36], [8.36, 6.67, 11.41], [10.55, 3.61, 2.49]]}}, "density": {"method": "The volume that VASP's r²SCAN gave after the learned potential's quench.", "known_error": "Against 31 measured amorphous metals it was 3% high on average, and its root-mean-square error in a change was 9%.", "g_per_cm3": 6.68}, "resistivity": {"method": "Calculated by the Kubo–Greenwood formula, in r²SCAN without spin, by our plane-wave PAW DFT code, at 500 eV on a shifted 3×3×3 mesh. The formula's delta function is broadened to a half-width of 0.1 eV at 1/e of its height. The conductivity is averaged over the axes. The structure is VASP's relaxed one, with no thermal motion, so the temperature enters only by the Fermi function. Spin–orbit coupling, localisation beyond the cell, and a real sample's impurities, voids and surfaces are left out.", "known_error": "It narrowly missed our bar on 93 measured amorphous metals with under 40% of Mn, Fe and Co. It was about 10% low on average, and the root-mean-square error of the logarithm was 26% (32% among films), against 53% for one constant. By a split made afterwards, the 71 that are based on transition metals give 21% against 28%, with 83% of clearly different pairs in the right order, where our bar is 85%. All ten that measure over 300 µΩ cm came out at 0.4 to 0.7 of that. Only one of the 93 held nitrogen, and none was a boride or phosphide of an early transition metal.", "cautions": ["Some of these results are doubtful; see the notes after them."], "at_300_k_microohm_cm": 174.0, "at_other_broadenings_microohm_cm": {"0.05 eV": 189.0, "0.2 eV": 163.0, "0.4 eV": 156.0}, "notes_on_the_results": {"cautions": ["In this cell, the program found no broadening at which the conductivity is level at 300 K.", "Among the checked alloys that were calculated at 100 to 200 µΩ cm, one constant did as well as this method (22%), so a small difference from another such alloy may not be real."]}}, "density_of_states": {"method": "Our sums over the same levels, in r²SCAN without spin, by our plane-wave PAW DFT code, each broadened by exp(−x²/s²) with s = 0.15 eV, and counting both spins.", "known_error": "It wasn't checked against measurements. A measured Sommerfeld coefficient is larger than the bare one, by the electrons' coupling to vibrations and spins.", "at_the_fermi_level_per_ev_and_atom": 0.89}, "run_times": ["r²SCAN ground state and Kubo–Greenwood sums in our DFT code (100 atoms): 324 s on 16 vCPUs (AMD EPYC)."]}